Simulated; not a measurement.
{"formula": "La2Pd9Bi", "space_group": "P4/mmm", "property": "relaxed structure and formation energy", "method": {"name": "r²SCAN", "program": "our DFT code", "known_error": "On alloys and other crystals with few anions or none in our tests, it missed measured formation enthalpies by 0.05 eV per atom and volumes by 1.5% on average. Its competing phases and elements may have used any of our builds. Put on one zero, their energies agreed within 0.13 meV per atom in nine of ten, but about one magnetic run in fifty ended in another state."}, "notes": ["A learned potential took the relaxation's first steps, and DFT finished it. No distortion of lower symmetry was looked for, except any that an order of spins or orbitals brings, so the crystal may be unstable against one.", "The values with spin–orbit coupling rest on a further run, with no atom moved. All the others leave it out. In our tests on six compounds, our DFT code and VASP differed by 0.01 eV per atom on average in the coupling's effect on the formation energy.", "The hull is built from a list of measured and predicted phases of these elements, in the same method. Most of those were relaxed by a learned potential and then loosely by DFT, which in a few left the potential's cell as it was.", "In our tests the cohesive energies of 22 transition metals missed by 0.4 eV per atom on average, and a compound carries its elements' errors in proportion.", "Without spin–orbit coupling, which lowers free atoms of Tl, Pb, Bi and Po, the cohesive energy is too high.", "The states at the Fermi level are averaged over about 0.1 eV.", "A label such as Pd1 counts that element's sites, in the structure's order.", "The formation energy is relative to double hcp La, fcc Pd (ferromagnetic in r²SCAN, unlike the real metal; the moments lower that metal by about 10 meV per Pd atom) and rhombohedral Bi."], "structure": {"cell": {"a": 4.183, "c": 12.419}, "sites": [["La", "2g", 0, 0, 0.3314], ["Pd", "1c", 0.5, 0.5, 0], ["Pd", "2e", 0, 0.5, 0.5], ["Pd", "2h", 0.5, 0.5, 0.3262], ["Pd", "4i", 0, 0.5, 0.1594], ["Bi", "1a", 0, 0, 0]], "relaxed_in": "r²SCAN", "before_relaxation": {"source": "a calculated one from the Alexandria database", "space_group": "P4/mmm", "cell": {"a": 4.213, "c": 12.523}, "sites": [["La", "2g", 0, 0, 0.3321], ["Pd", "1c", 0.5, 0.5, 0], ["Pd", "2e", 0, 0.5, 0.5], ["Pd", "2h", 0.5, 0.5, 0.3265], ["Pd", "4i", 0, 0.5, 0.1604], ["Bi", "1a", 0, 0, 0]]}}, "values": {"formation_energy_eV_per_atom": -0.612, "energy_above_hull_meV_per_atom": 35, "cohesive_energy_eV_per_atom": 4.53, "band_gap_eV": 0.0, "states_at_fermi_level_per_eV_per_atom": 0.25, "unenhanced_sommerfeld_coefficient_mJ_per_K2_per_mol_of_atoms": 0.59, "density_g_per_cm3": 11.04, "volume_Å3_per_atom": 18.11, "magnetic_order": "none", "formation_energy_with_spin_orbit_eV_per_atom": -0.592, "band_gap_with_spin_orbit_eV": 0.0, "states_at_fermi_level_with_spin_orbit_per_eV_per_atom": 0.24, "dimensions_of_bonding": 3, "is_polar": false, "nearest_neighbours_Å": {"Pd–Bi": 2.88, "Pd–Pd": 2.88, "La–Pd": 2.96}, "neighbours": {"La": "12 Pd (8 at 2.96 and 4 at 2.99 Å) [cuboctahedron]", "Pd1": "8 Pd at 2.88 Å and 4 Bi at 2.96 Å [cuboctahedron]", "Pd2": "8 Pd (4 at 2.96 and 4 at 3.01 Å) and 4 La at 2.96 Å [cuboctahedron]", "Pd3": "8 Pd (4 at 2.94 and 4 at 3.01 Å) and 4 La at 2.96 Å [cuboctahedron]", "Pd4": "8 Pd (2 at 2.88, 2 at 2.94 and 4 at 2.96 Å), 2 Bi at 2.88 Å and 2 La at 2.99 Å [cuboctahedron]", "Bi": "12 Pd (8 at 2.88 and 4 at 2.96 Å) [cuboctahedron]"}, "lowest_mixture_of_other_formulas": [{"formula": "LaPd3", "space_group": "Pm-3m", "share_of_atoms": 0.583, "formation_energy_eV_per_atom": -0.82, "structure_is_from": "the Materials Project"}, {"formula": "Pd5Bi2", "space_group": "C2/m", "share_of_atoms": 0.292, "formation_energy_eV_per_atom": -0.256, "structure_is_from": "the Materials Project"}, {"formula": "LaPd5", "space_group": "P6/mmm", "share_of_atoms": 0.125, "formation_energy_eV_per_atom": -0.594, "structure_is_from": "the Materials Project"}], "energy_above_that_mixture_meV_per_atom": 16}, "notes_on_the_results": {"notes": ["The crystal lies 35 meV per atom above another structure of this formula, one from our own calculations in space group Amm2. That structure has a formation energy of −0.647 eV per atom and 18.8 Å³ per atom, and is listed with 12 atoms in its primitive cell. On its own mesh of k-points, that structure's gap is zero in r²SCAN.", "The relaxed crystal is itself among the listed phases, one from Alexandria.", "No lower state came from starting with parallel spins."]}, "run_times": {"relaxation_and_ground_state": ["The learned potential PET-MAD, first guess at the structure, which DFT may not use (12 atoms): 13 s on 4 vCPUs (AMD EPYC).", "Our DFT code, r²SCAN single point, 5 runs (12 atoms): from 8 s (144 k-points, light settings) to 18 s (144 k-points, spin-polarised, light settings) on 4 vCPUs (AMD EPYC), summing to 74 s.", "Our DFT code, r²SCAN relaxation (12 atoms, 243 k-points, 6 steps): 10 s on 16 vCPUs (AMD EPYC).", "Our DFT code, r²SCAN single point with band energies (12 atoms, 196 k-points, bands at 121 k-points): 10 s on 16 vCPUs (AMD EPYC).", "Our DFT code, r²SCAN single point with density of states (12 atoms, 147 k-points, 1,176-point k-mesh for the density of states): 12 s on 16 vCPUs (AMD EPYC).", "Our DFT code, r²SCAN+SOC single point with density of states (12 atoms, 147 k-points, 1,176-point k-mesh for the density of states): 32 s on 16 vCPUs (AMD EPYC).", "Together these used 23 vCPU-minutes."]}}